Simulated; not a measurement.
{"formula": "Ni2PdCuN", "space_group": "P4/mmm", "property": "magnetic moments under pressure", "method": {"name": "r²SCAN, from cells of slightly less and more volume with the shape and atoms relaxed, at 0 K", "program": "dft", "known_error": "In our tests of r²SCAN on three strongly magnetic metals, the net moment's fall with pressure was within 12% of the measured one in two of them, but three times too small in YFe₂, and in 29 crystals whose d ln m/d ln V was 1 or more, another meta-GGA found no magnetic order in half, and typically differed by a factor of two in the rest."}, "caution": "The crystal's structure or ground state is in some doubt; see the notes after the results.", "structure": {"cell": {"a": 3.735, "c": 3.899}, "sites": [["Ni", "2e", 0, 0.5, 0.5], ["Pd", "1a", 0, 0, 0], ["Cu", "1c", 0.5, 0.5, 0], ["N", "1d", 0.5, 0.5, 0.5]], "relaxed_in": "r²SCAN", "starting_structure": "a calculated one from the Alexandria database"}, "values": {"log_moment_slope_with_log_volume": 3.84, "hydrostatic_bulk_modulus_GPa": 205}, "ground_state": {"method": "r²SCAN", "program": "dft", "energy_above_hull_meV_per_atom": 51, "magnetic_order": "ferromagnetic"}, "notes_on_the_results": {"notes": ["With 2% less and more volume (steps of 0.02 in ln V), and the shape and atoms relaxed, in the same magnetic order, the pressure changes by +4.33 and −3.89 GPa, which is a bulk modulus of 205 GPa. Each 1% of volume changes a by 0.30% and c by 0.40%.", "The integral of the spin density's size, which is 0.22 μB per atom, changes by −6.71% when squeezed and by +8.67% when stretched, so d ln m/d ln V is 3.84. The net moment changes by −0.062 and +0.081 μB per formula unit.", "The remaining notes are on the crystal's structure and ground state.", "DFT often gives a metal weak moments that the real one lacks, so this one's may not be real."]}, "run_times": {"this_property": ["r²SCAN relaxation in a fixed cell, 7 runs (5 atoms, 1,568 k-points, spin-polarised, 1 step): 8 to 15 s each on 16 vCPUs (Intel Xeon), summing to 83 s."]}}